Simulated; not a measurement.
{"formula": "Ba3SnO5", "space_group": "I4/mcm", "property": "dielectric response", "method": {"name": "r²SCAN perturbation theory, at 0 K", "program": "dft", "known_error": "In our tests against measurements, in r²SCAN, electronic permittivities of main-group and closed-shell compounds were typically 4% too high (65 crystals)."}, "notes": ["The indices and the reflectance, at normal incidence, hold well below the gap and above the vibrations, and the polarisability is by Clausius and Mossotti's relation. A single permittivity is a mean over directions, and the single index and the reflectance follow from the mean electronic permittivity. The principal indices are listed lowest first, and the birefringence is their spread.", "Tensors have x along a and y in the plane of a and b, and a Born tensor is that of the atom at its site's listed position, with a row for each direction of the field. An element's sites are numbered in the structure's order.", "The listed frequencies are harmonic, at Γ and transverse, with each degenerate set given once, and a negative one is imaginary. Stability away from Γ wasn't calculated.", "The values leave out spin–orbit coupling.", "The remaining notes are on the crystal's structure and ground state.", "The gap of an oxide of Zn, Cd, In or tetravalent Sn in r²SCAN is often half the real one."], "values": {"static_permittivity": null, "electronic_permittivity": 3.86, "ionic_permittivity": null, "refractive_index": 1.96, "principal_refractive_indices": [1.962, 1.962, 1.97], "birefringence": 0.008, "reflectance_below_the_gap": 0.106, "electronic_polarisability_Å3_per_formula_unit": 19.4, "static_permittivity_tensor": null, "electronic_permittivity_tensor": [[3.85, 0, 0], [0, 3.85, 0], [0, 0, 3.88]], "born_charges_e": [{"site": "Ba1", "mean": 2.63, "tensor": [[2.6, 0, 0], [0, 2.6, 0], [0, 0, 2.69]]}, {"site": "Ba2", "mean": 2.75, "tensor": [[2.81, -0.18, 0], [-0.18, 2.81, 0], [0, 0, 2.63]]}, {"site": "Sn", "mean": 3.16, "tensor": [[3.04, 0, 0], [0, 3.04, 0], [0, 0, 3.38]]}, {"site": "O1", "mean": -2.63, "tensor": [[-2.83, 0.26, 0], [-0.26, -2.83, 0], [0, 0, -2.21]]}, {"site": "O2", "mean": -2.16, "tensor": [[-2.11, -0.21, -0.32], [-0.21, -2.11, -0.32], [-0.34, -0.34, -2.28]]}], "infrared_active_frequencies_cm-1": [-100, 53, 84, 101, 128, 140, 159, 206, 236, 246, 337, 658, 660], "permittivity_that_each_adds": null, "other_optical_frequencies_cm-1": [-43, 47, 62, 73, 74, 81, 89, 100, 106, 110, 126, 144, 180, 180, 185, 204, 272, 296, 300, 305, 643, 665, 698, 700], "highest_polar_longitudinal_frequency_cm-1": 714}, "structure": {"cell": {"a": 7.317, "c": 12.409}, "sites": [["Ba", "4a", 0, 0, 0.25], ["Ba", "8h", 0.1812, 0.6812, 0], ["Sn", "4b", 0, 0.5, 0.25], ["O", "4c", 0, 0, 0], ["O", "16l", 0.1474, 0.6474, 0.3481]], "relaxed_in": "r²SCAN", "starting_structure": "a calculated one from the Alexandria database"}, "ground_state": {"method": "r²SCAN", "program": "dft", "energy_above_hull_meV_per_atom": 111, "magnetic_order": "none"}, "notes_on_the_results": {"notes": ["The static permittivity is too unsure to count as a result. A vibration at Γ is imaginary, at 100i cm⁻¹, so in r²SCAN the crystal would distort, unless zero-point motion or heat holds it. The ions' response holds only at a minimum. Moving the atoms along the vibration at 100i cm⁻¹ would lower the space group to I4cm. From the electrons and the real vibrations alone, the static permittivity would be 28.3 in the plane of a and b and 13.3 along c, with a mean of 23.3. That leaves out a polar vibration that came out imaginary or at zero, so a real crystal's value may be far higher for a field along that vibration's dipole.", "The lowest optical vibration's kinetic energy is 51% Ba and 46% O, and the highest one's 100% O.", "By site, the lowest vibration's kinetic energy is 49% Ba1 and 44% O1.", "The structure's symmetry forbids piezoelectricity."]}, "run_times": {"this_property": ["r²SCAN DFPT Γ-point phonons, permittivity and Born charges with their ground state (18 atoms, 75 k-points, further k-points of its own for the field's response): 3.1 min on 4 vCPUs (Intel Xeon 6975P-C)."]}}